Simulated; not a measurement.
{"formula": "C9H14CdN3NaO10", "space_group": "P-1", "property": "band gap under pressure", "method": {"name": "r²SCAN+rVV10, from cells of slightly less and more volume with the shape and atoms relaxed, at 0 K", "program": "dft", "known_error": "In our tests of r²SCAN on nine mostly stiff crystals without moments, the gap's dE/d ln V was on average 1.0 eV from the measured one and its dE/dP 7 meV per GPa, though a soft crystal's error per GPa can be many times that."}, "notes": ["The remaining notes are on the crystal's structure and ground state.", "The gap in r²SCAN+rVV10 is typically 20 to 30% too narrow, by our tests."], "caution": "Some of these results are doubtful; see the notes after them.", "values": {"gap_slope_with_pressure_meV_per_GPa": -30.2, "gap_slope_with_log_volume_eV": 0.6, "least_direct_gap_slope_with_log_volume_eV": 0.08, "hydrostatic_bulk_modulus_GPa": 19.9}, "structure": {"cell": {"a": 7.923, "b": 9.568, "c": 9.769, "alpha": 94.92, "beta": 90.77, "gamma": 110.62}, "sites": [["Na", "2i", 0.0326, 0.3131, 0.1781], ["Cd", "2i", 0.5017, 0.6816, 0.7356], ["C", "2i", 0.0053, 0.6564, 0.3608], ["C", "2i", 0.0187, 0.2007, 0.578], ["C", "2i", 0.1743, 0.4635, 0.6821], ["C", "2i", 0.2212, 0.9399, 0.5919], ["C", "2i", 0.2293, 0.0213, 0.361], ["C", "2i", 0.3349, 0.1792, 0.849], ["C", "2i", 0.397, 0.2248, -0.0025], ["C", "2i", 0.4418, 0.0979, 0.7688], ["C", "2i", 0.4559, 0.1658, 0.53], ["O", "2i", 0.1498, 0.8527, 0.6761], ["O", "2i", 0.1574, 0.808, 0.0136], ["O", "2i", 0.1573, 0.0016, 0.2447], ["O", "2i", 0.1844, 0.5718, 0.7681], ["O", "2i", 0.219, 0.5502, 0.1043], ["O", "2i", 0.2779, 0.4217, 0.3488], ["O", "2i", 0.3152, 0.4526, 0.6279], ["O", "2i", 0.3389, 0.3174, 0.0639], ["O", "2i", 0.4073, 0.7249, 0.4362], ["O", "2i", 0.4985, 0.8284, 0.9458], ["N", "2i", 0.1517, 0.9222, 0.4585], ["N", "2i", 0.3745, 0.0642, 0.6246], ["N", "2i", 0.3817, 0.1386, 0.4002], ["H", "2i", 0.0732, 0.6137, 0.4364], ["H", "2i", 0.0906, 0.1614, 0.6521], ["H", "2i", 0.0907, 0.676, 0.2727], ["H", "2i", 0.0933, 0.2206, 0.4849], ["H", "2i", 0.1513, 0.8757, 0.0922], ["H", "2i", 0.1855, 0.6223, 0.0566], ["H", "2i", 0.1921, 0.1074, 0.8475], ["H", "2i", 0.2762, 0.5011, 0.0394], ["H", "2i", 0.2853, 0.8395, 0.9937], ["H", "2i", 0.2961, 0.4311, 0.4496], ["H", "2i", 0.3183, 0.5256, 0.3277], ["H", "2i", 0.3423, 0.2803, 0.8013], ["H", "2i", 0.4305, -0.0066, 0.8104], ["H", "2i", 0.4168, 0.8307, 0.2308]], "relaxed_in": "r²SCAN+rVV10", "starting_structure": "a measured one from the Crystallography Open Database"}, "ground_state": {"method": "r²SCAN+rVV10", "program": "dft", "energy_above_hull_meV_per_atom": 99, "band_gap_eV": 5.17, "magnetic_order": "none"}, "notes_on_the_results": {"notes": ["With 2% less and more volume (steps of 0.02 in ln V), and the shape and atoms relaxed, the pressure changes by +0.44 and −0.36 GPa, which is a bulk modulus of 19.9 GPa. Each 1% of volume changes a by 0.70%, b by 0.24% and c by 0.28%, and the angles too.", "The r²SCAN+rVV10 gap changes by −13 meV when squeezed and by +11 meV when stretched, so dE/d ln V is 0.60 eV and dE/dP is −30.2 meV per GPa.", "The least direct gap changes by −3 meV when squeezed and by +1 meV when stretched, so its dE/d ln V is 0.08 eV and its dE/dP is −4.1 meV per GPa. The two sides differ, so that slope is rough.", "A slope of under 1 eV in the volume is within the method's error, so even its sign is unsure.", "The remaining notes are on the crystal's structure and ground state.", "Its volume ends 5% smaller than in the measured structure from which it began."]}, "run_times": {"this_property": ["r²SCAN+rVV10 relaxation in a fixed cell, 11 runs (76 atoms, 60 k-points): from 68 s (7 steps) to 5.5 min (9 steps) on 16 vCPUs, summing to 36 min.", "r²SCAN+rVV10 single point with band energies, 3 runs (76 atoms, 18 k-points, bands at 67 k-points): 50 to 79 s each on 16 vCPUs (Intel Xeon), summing to 3.2 min.", "Together these used 10 vCPU-hours."]}}